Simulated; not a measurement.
{"fragment": "PF", "formula": "PF", "face": "IrSi(011)", "about": "Part of a network of reactions for the thermal atomic layer deposition of IrSi on itself. The slab was cut from the crystal at rev-vdW-DF2's lattice (a = 5.556, b = 3.295, c = 6.265 Å), and is 7.4 Å thick, with its lowest 50% of atoms held and Si outermost. In rev-vdW-DF2 it had the lowest surface energy, by only 1 to 3%, of 38 endings of 9 low-index faces that aren't polar, each in its smallest cell, at chemical potentials midway between those of the film's equilibria with its two neighbouring solids. In rev-vdW-DF2's tests of this slab with Cl, CO and an adatom, a finer k-mesh than the energies' moved an energy of adsorption by up to 0.03 eV (1.6%), and more held layers by 0.07 eV (4.1%), where the percentages are of those energies' mean size.", "method": "Plane-wave PAW DFT. rev-vdW-DF2 made the structures and vibrations, from starts that learned potentials proposed, and r²SCAN+rVV10, optB88-vdW and RPBE are single points on those structures. optB88-vdW is close kin to rev-vdW-DF2, so their agreement shows little, and RPBE has no dispersion, so it binds large fragments too weakly. A star marks what is adsorbed. Each fragment is alone in its cell on a clean face, where a film that grows is crowded and rough. Energies are electronic, with no zero-point energy unless they say so. The slab is Ir48Si48, with its lowest 48 atoms held, in a cell of 1.57 nm² by 22.5 Å, with a dipole correction. Its k-mesh is 2×2 shifted for structures and 2×2 shifted for energies, which are extrapolated from a Gaussian smearing of 0.2 eV. Each energy had a search for lower electronic states. rev-vdW-DF2's also tested for a magnet, and the other methods have spin only where it found one. Free molecules and solids were relaxed in rev-vdW-DF2 too, in cells and meshes of their own, and each method has one cutoff for them and the slab. Atoms count as bonded within 1.22 times the sum of their covalent radii plus 0.1 Å, and hollows of different stacking aren't told apart. Wavenumbers are with the slab held still, so by the reduced mass the stretch of a bond to one of its atoms is too low, by up to about half where that atom is much the lighter.", "search": "The learned potential PET-MAD relaxed 40 starts, which were made by docking it at random sites. It then tried 16 changes to the lowest. Another learned potential relaxed 48 more starts. DFT relaxed 4 of the proposed structures.", "known_errors": ["Against 9 binding energies of H, O and small molecules on Ru, Rh and Ir, derived from measurements, the mean absolute error was 0.33 eV (29% of the mean size) in rev-vdW-DF2, 0.49 (43%) in r²SCAN+rVV10, 0.33 (29%) in optB88-vdW and 0.29 (25%) in RPBE. In rev-vdW-DF2, all of them were too strong. RPBE's error is mostly that of NH₃ and two alkanes, which it binds too weakly or not at all. In rev-vdW-DF2, 7 differences between them of over 0.2 eV (0.61 on average) were 25% off, and 100% had the right sign. So rev-vdW-DF2 missed our pass mark (0.2 eV and 25%, with differences under 50% off and 85% right in sign). Trends between faces are barely tested. No measured case had a halogen, a precursor or a large ligand, or was on Mo or a compound.", "A random 75 early fragments were searched again, about three times as hard and from another seed. In rev-vdW-DF2 that found a state over 0.1 eV lower (3% of a mean formation energy) in 6 of them, by at most 0.8 eV. The larger ones among them had had about 50 to 65 starts on PET-MAD, where later ones have 112."], "first_starts_that_became_something_else_on_PET-MAD": {"F* + P*": 15}, "formation_energy_eV": {"reaction": "HF(g) + PH3(g) → PF* + 2 H2(g)", "rev-vdW-DF2": -1.57, "r²SCAN+rVV10": -1.65, "optB88-vdW": -1.53, "RPBE": -1.01, "range": "0.64 eV, 44% of their mean size (0.12 eV without RPBE)", "signs": "agree"}, "in_rev-vdW-DF2": {"bonded": "P to 2 Ir and 1 Si", "bonds_to_the_slab_Å": {"P2–Ir(s)": [2.35, 2.36], "P2–Si(s)": [2.43]}, "own_bonds_Å": {"F1–P2": 1.62}, "bader_charge_e": -0.14, "bader_charges_e": {"F1": -0.79, "P2": 0.65}, "work_function_eV": {"clean": 4.95, "with_it": 5.05}, "d_band_centre_of_the_bonded_atoms_when_clean_eV": -2.11, "largest_move_of_a_slab_atom_Å": 0.29, "wavenumbers_cm-1": "94 115 213 265 326 736", "poses_and_their_eV_above_it_on_the_structures_mesh": [["P to 2 Ir and 1 Si", 0.0], ["P to 2 Ir", 0.06], ["P to 2 Ir", 0.11], ["P to 1 Ir and 2 Si", 0.47]], "structure_Å": "F1 0.00 0.00 2.31; P2 -0.77 -0.82 1.14; Ir(s) 0.41 -0.57 -0.88; Ir(s) -2.14 0.42 -0.32; Si(s) 0.15 -2.84 0.15"}, "run_times": ["a search for a fragment's poses with the learned potential PET-MAD (98 atoms): 159 s on 16 vCPUs (Intel Xeon).", "relaxations with a learned potential, and not DFT (98 atoms): 6 s on one shared H100.", "rev-vdW-DF2 relaxation of a slab, 5 runs (96 to 98 atoms): 55 to 706 s each on 16 vCPUs (AMD EPYC, Intel Xeon).", "rev-vdW-DF2 single point on a slab, with a search for lower electronic states, 4 runs (96 to 98 atoms): 24 to 834 s each on 16 vCPUs (AMD EPYC, Intel Xeon).", "r²SCAN+rVV10 single point on a slab, with a search for lower electronic states, 2 runs (96 to 98 atoms): 126 to 143 s each on 16 vCPUs (AMD EPYC).", "optB88-vdW single point on a slab, with a search for lower electronic states, 2 runs (96 to 98 atoms): 24 to 121 s each on 16 vCPUs (AMD EPYC, Intel Xeon).", "RPBE single point on a slab, with a search for lower electronic states, 2 runs (96 to 98 atoms): 22 to 24 s each on 16 vCPUs (AMD EPYC).", "rev-vdW-DF2 force constants of an adsorbate by finite differences in the DFT code (98 atoms): 182 s on 16 vCPUs (AMD EPYC)."]}